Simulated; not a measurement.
{"formula": "AgTaO3", "space_group": "R-3c", "property": "point defect", "of": {"defect": "Ag vacancy"}, "method": {"name": "HSE06 supercell at one k-point, with the atoms held where r²SCAN left them after a search in PBEsol, and corrected for its size", "program": "VASP 6.6.1, with our DFT code for the band gap and the permittivities, and pydefect 0.10.1 for the correction"}, "notes": ["In such a compound of Ta, HSE06's gap may be too wide as well as too narrow, and the levels' depths err with it.", "The remaining notes are on the crystal's structure and ground state.", "r²SCAN puts Cu's and Ag's filled d levels too high, so such a compound's gap is typically 0.8 to 1.5 eV too narrow, and can close."], "caution": "Some of these results are doubtful; see the notes after them.", "values": {"host_band_gap_eV": 3.37, "stable_charges": null, "transition_levels": [{"charges": "0/-1", "above_valence_band_eV": null, "below_conduction_band_eV": null}]}, "structure": {"cell": {"a": 5.522, "c": 13.763}, "sites": [["Ag", "6a", 0, 0, 0.25], ["Ta", "6b", 0, 0, 0], ["O", "18e", 0.442, 0, 0.25]], "relaxed_in": "r²SCAN", "starting_structure": "a calculated one from the Materials Project"}, "ground_state": {"method": "r²SCAN", "program": "our DFT code", "energy_above_hull_meV_per_atom": 0, "magnetic_order": "none"}, "notes_on_the_results": {"notes": ["Charges from +1 to −1 were calculated, in a supercell of 60 atoms whose images lie 9.6 Å apart. There, at one mean-value k-point, away from Γ, VASP relaxed eight defect structures with PBEsol, and then, with r²SCAN, the best at each charge that the defect held. A relaxation stops, often at its first step in the second functional, once it is predicted to gain under 4 meV more in the first or 8 meV in the second, and that gain is counted. One that runs out of steps may have up to 50 meV left. The size correction (after Kumagai and Oba) uses a static permittivity taken as over 200. In our DFT code's perturbation theory with r²SCAN a polar vibration is too near zero in frequency to fix the permittivity, and that vibration is taken as real and very soft.", "VASP then ran HSE06 on two of the defect's structures and on the perfect cell, with the atoms held. Those are the states that were stable in r²SCAN or might become so, and the hybrid hasn't tested any other charge. The valence-band top is the perfect cell's highest level, moved by r²SCAN's step from its k-point to the true top, and the gap of 3.4 eV is HSE06's by our DFT code. These values leave out spin–orbit coupling, which narrows the ground state's gap by 0.06 eV.", "The study in r²SCAN has these doubts. With the Fermi level at the valence-band top, Ta on Ag's site and a distant vacancy of Ta together cost 4.5 eV less, so there this vacancy may turn into such a pair. A hole traps itself beside it by 0.55 eV, and in the perfect crystal by 0.57 eV, so the defect hardly binds it, and the energy and levels at a charge of 0 aren't counted. The hybrid ran only on its structures, so a level beside a charge of 0 isn't settled here either.", "As the Fermi level rises through the gap, the defect's charge seems to go from 0 to −1. (0/−1) isn't settled, and came out 0.32 eV above the valence-band top and 3.06 eV below the conduction-band bottom. No positive state was found to be stable in the gap (but no starting structure put a second hole into the first one's distortion).", "Counting from the valence-band top, the study from r²SCAN's energies, in the same gap, has (0/−1) at 0.55 eV. That study's energy at a charge of 0 isn't plain r²SCAN's, whose self-interaction tends to spread a carrier. The trapped hole's energy is taken from its orbital, as calculated in the same structure without that carrier. Not all of that study's levels are settled.", "At a charge of −1, its 9 nearest O (at first 2.44 to 2.81 Å away) move about 0.05 Å outwards. At a charge of 0, with one unpaired electron and 76% of the atoms' spin on one Ag and two O, its 9 nearest O (at first 2.44 to 2.81 Å away) move about 0.05 Å outwards.", "With self-interaction taken out, the study in r²SCAN traps a hole 0.55 eV from the valence-band top, at a charge of 0. Methods can differ by half an eV or more on such a carrier, even on one structure."], "on_the_method": {"known_error": "This sort of defect wasn't checked systematically, but donors' levels deeper than 0.1 eV were 0.3 eV from measured ones on average, and anion vacancies' 0.5 eV."}}, "run_times": {"this_property": ["Our DFT code, HSE06 single point with band energies (10 atoms, 4×4×4 k-mesh, bands at 2 k-points): 22 s on 16 vCPUs (AMD EPYC).", "Our DFT code, r²SCAN single point with band energies (10 atoms, 196 k-points, bands at 4 k-points): 9 s on 4 vCPUs (AMD EPYC).", "Our DFT code, r²SCAN DFPT Γ-point phonons, permittivity and Born charges with their ground state (10 atoms, 5×5×5 k-mesh, further k-points of its own for the field's response): 20 s on 16 vCPUs (AMD EPYC).", "Our DFT code, r²SCAN DFPT Γ-point phonons with their ground state (10 atoms, 8×8×8 k-mesh): 35 s on 16 vCPUs (AMD EPYC).", "pydefect, finite-size charge corrections, 13 runs: 2 to 4 s each on 4 vCPUs (AMD EPYC), summing to 34 s.", "Its runs, timed or not, include those on the perfect crystal, and the semilocal search for the defect's structures."]}}